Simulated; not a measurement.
{"title": "The residual resistivity of Mo3Al (A15) with Al on sites of Mo, 3.1 for each 100 of all its sites, which is 4% of its Mo sites", "composition, at.%": {"Al": 28.1, "Mo": 71.9}, "the perfect crystal": "Mo3Al (A15), Pm-3n (223)", "series": ["The residual resistivity of Mo3Al (A15) with Al on sites of Mo", "The residual resistivity of Mo3Al (A15) with defects, about 3 for each 100 of all the crystal's sites", "The residual resistivity of aluminides with Al on sites of the other element, about 3 for each 100 of all the crystal's sites"], "method": "The Kubo–Greenwood formula, summed by our own script on the levels and velocities of plane-wave PAW DFT in VASP 6.6.1, in r²SCAN, PBEsol and LDA, all on structures that PBEsol relaxed at 400 eV on 2×2×2 k-points. Each method has one self-consistent run on each cell, on 8 other inequivalent k-points, at 400 eV, with a Gaussian smearing of 0.1 eV and the PBE PAW datasets Al and Mo. The runs have no spin, and no moments were tried. A periodic cell conducts perfectly by itself, so each one's conductivity, as a mean over directions, was summed with an added scattering rate η of 0.1 to 0.5 eV (a Lorentzian's half width), and fitted to 1/(ρ + aη) + cη. The result is the cells' mean ρ, and the extrapolation is our own. The atoms are at rest, so it leaves out phonons, as well as grain boundaries, surfaces, spin–orbit coupling and localisation beyond the cell.", "structures found by": "Three supercells of different shapes each had 48 Al and 144 Mo sites. In each, 6 random Mo atoms were replaced by Al. Each cell was shaken and relaxed on the learned potential PET-MAD, and PBEsol then relaxed its atoms and its cell. The disorder is frozen in, and wasn't annealed. We didn't calculate whether the crystal would hold so much, or would hold it in this form, so a real film may instead have other defects, clusters or a second phase.", "our tests": "We compared about 680 of our results with about 3 defects for each 100 sites, in PBEsol, with the dilute limit by another method and program, which they needn't match exactly. In hosts with ample carriers, about 530 defects with no spin gave a median of 0.99 times that limit, with four fifths between 0.78 and 1.22 times, and all between 0.3 and 2.5. Another 70 weak scatterers, whose limit is under 5 µΩ·cm, gave 0.8 to 2.3 times, and 34 that were run with spin 0.2 to 1.9. In semimetals and other hosts with few carriers, 46 gave 0.1 to 3.3 times. That leaves out the cases that we call unresolved and ten whose guests lay in another place, and no larger amount was compared. The functionals share these errors, so their spread is no bound on them.", "lab check": "This method narrowly passed its lab check on crystals. r²SCAN (or PBEsol, for three with moments) was off by a factor of 1.32 on average, where our limit for passing is 1.35, against the measured residual resistivities of 21 crystals with 2 to 26% of vacancies or solutes. It gave 0.6 to 1.3 times the measured value, but 3.5 times for one nitride whose perfect crystal is unstable. It put in the right order all ten pairs that differ only in amount, and whose measured values differ by over 20%. None had interstitials or exchanged atoms, and none was of NiAl, TiN, Ru, Mo, Rh or Ir.", "results": {"r²SCAN": {"the residual resistivity, in µΩ·cm": 104, "the same from each cell alone, µΩ·cm": [102, 97.7, 114], "the same from η of 0.2 to 0.6 eV, µΩ·cm": 110, "the same for the perfect crystal, which should give zero, µΩ·cm": 5.1, "states at the Fermi level, per eV and atom": 0.42, "the perfect crystal's states there": 0.4}, "PBEsol": {"the residual resistivity, in µΩ·cm": 105, "the same from each cell alone, µΩ·cm": [102, 99.0, 115], "the same from η of 0.2 to 0.6 eV, µΩ·cm": 111, "the same for the perfect crystal, which should give zero, µΩ·cm": 6.0, "states at the Fermi level, per eV and atom": 0.45, "the perfect crystal's states there": 0.4}, "LDA": {"the residual resistivity, in µΩ·cm": 105, "the same from each cell alone, µΩ·cm": [102, 99.1, 116], "the same from η of 0.2 to 0.6 eV, µΩ·cm": 111, "the same for the perfect crystal, which should give zero, µΩ·cm": 6.0, "states at the Fermi level, per eV and atom": 0.45, "the perfect crystal's states there": 0.4}}, "the methods' range, as % of their mean": 1, "the resistivity over the number of defects for each 100 of all the sites, µΩ·cm": {"r²SCAN": 33, "PBEsol": 34, "LDA": 34}, "the relaxed cells, in PBEsol": {"density, g/cm³": 8.58, "the perfect crystal's density, g/cm³": 8.84, "swelling over the perfect crystal with as many sites, % by volume (unsure by 0.5 points or more)": 0.2, "the largest principal strain of any cell against the perfect crystal, at equal volumes, % (unsure by up to 2 points)": 0.1, "rms move of the atoms from their sites, Å": 0.02, "shortest and typical distance from an atom of the first element to the nearest of the second, Å": {"Al–Al": [2.51, 4.23], "Al–Mo": [2.47, 2.73], "Mo–Mo": [2.34, 2.45]}}, "the first cell": {"vectors, Å": [[-0.001, -9.83, -9.822], [0.005, -9.829, 9.82], [-14.725, 0.003, -0.005]], "atoms, Å": [["Al", -9.82, -14.74, 0.0], ["Al", -7.36, -12.29, 2.45], ["Al", -9.8, -9.82, -4.92], ["Al", -7.36, -7.37, -2.45], ["Al", -9.81, -9.83, 0.0], ["Al", -7.36, -7.38, 2.45], ["Al", -9.81, -9.83, 4.91], ["Al", -7.36, -7.38, 7.37], ["Al", -9.82, -4.92, -4.91], ["Al", -7.36, -2.46, -2.46], ["Al", -9.82, -4.91, 0.01], ["Al", -7.36, -2.46, 2.46], ["Al", -9.81, -14.74, -4.91], ["Al", -7.36, -12.29, -2.45], ["Al", -9.81, -9.83, -9.81], ["Al", -7.35, -7.37, -7.36], ["Al", -4.91, -14.74, 0.0], ["Al", -2.45, -12.29, 2.45], ["Al", -4.91, -9.83, -4.91], ["Al", -2.46, -7.37, -2.45], ["Al", -4.89, -9.83, 0.0], ["Al", -2.46, -7.37, 2.44], ["Al", -2.45, -8.6, -0.01], ["Al", -4.9, -9.83, 4.9], ["Al", -2.45, -7.37, 7.36], ["Al", -4.91, -14.74, 4.91], ["Al", -2.45, -12.29, 7.36], ["Al", -4.91, -4.9, 0.0], ["Al", -2.47, -12.28, -7.37], ["Al", -4.9, -14.74, -4.91], ["Al", -2.45, -12.29, -2.46], ["Al", -4.91, 0.0, 0.0], ["Al", -2.45, -7.37, -7.35], ["Al", -0.01, -14.73, -0.01], ["Al", -12.27, -12.29, 2.45], ["Al", 0.0, -9.81, -4.9], ["Al", -12.27, -7.37, -2.47], ["Al", -0.01, -9.83, 0.0], ["Al", -12.27, -7.38, 2.44], ["Al", -14.72, -9.82, 4.9], ["Al", -12.26, -7.36, 7.34], ["Al", 0.0, -4.91, -4.9], ["Al", -12.27, -2.46, -2.45], ["Al", -0.01, -4.9, 0.0], ["Al", -12.27, -12.29, -7.35], ["Al", -13.5, -4.97, 2.39], ["Al", -14.72, -4.9, 4.88], ["Al", -12.26, -12.27, -2.47], ["Al", -12.22, -13.51, -4.85], ["Al", -14.71, -9.82, 9.79], ["Al", -12.29, -17.2, 2.44], ["Al", -11.04, -9.87, -7.32], ["Al", -0.05, -17.14, 1.22], ["Al", -12.26, -18.42, -0.11], ["Mo", -8.59, -14.75, 2.45], ["Mo", -6.14, -14.74, 2.45], ["Mo", -9.81, -12.29, 1.23], ["Mo", -9.81, -12.29, 3.68], ["Mo", -7.35, -11.06, 0.0], ["Mo", -7.37, -13.52, 0.0], ["Mo", -8.59, -9.83, -2.46], ["Mo", -6.14, -9.83, -2.45], ["Mo", -9.81, -7.37, -3.68], ["Mo", -9.81, -7.37, -1.23], ["Mo", -7.36, -6.14, -4.91], ["Mo", -7.36, -8.6, -4.9], ["Mo", -8.58, -9.84, 2.46], ["Mo", -6.14, -9.84, 2.45], ["Mo", -9.81, -7.38, 1.22], ["Mo", -9.81, -7.37, 3.68], ["Mo", -7.36, -6.15, 0.0], ["Mo", -7.35, -8.6, 0.0], ["Mo", -8.58, -9.83, 7.37], ["Mo", -6.13, -9.83, 7.36], ["Mo", -9.81, -7.37, 6.13], ["Mo", -9.82, -17.2, -1.24], ["Mo", -7.36, -6.15, 4.91], ["Mo", -7.35, -8.6, 4.91], ["Mo", -8.59, -4.91, -2.45], ["Mo", -6.14, -4.91, -2.45], ["Mo", -9.82, -12.29, 6.14], ["Mo", -9.81, -2.45, -1.24], ["Mo", -7.36, -11.06, 4.91], ["Mo", -7.36, -13.52, 4.91], ["Mo", -8.58, -4.91, 2.46], ["Mo", -6.13, -4.92, 2.46], ["Mo", -9.81, -2.43, 1.21], ["Mo", -9.81, -12.26, -6.13], ["Mo", -7.37, -1.23, 0.0], ["Mo", -7.36, -3.69, 0.0], ["Mo", -8.58, -14.75, -2.46], ["Mo", -6.13, -14.75, -2.45], ["Mo", -9.81, -12.27, -3.67], ["Mo", -9.82, -12.28, -1.22], ["Mo", -7.36, -11.06, -4.91], ["Mo", -7.36, -13.52, -4.91], ["Mo", -8.53, -9.83, -7.37], ["Mo", -6.12, -9.83, -7.36], ["Mo", -9.79, -17.18, 1.22], ["Mo", -9.82, -7.38, -6.13], ["Mo", -7.36, -15.98, 0.0], ["Mo", -7.36, -18.43, 0.0], ["Mo", -3.69, -14.75, 2.45], ["Mo", -1.23, -14.75, 2.46], ["Mo", -4.91, -12.29, 1.23], ["Mo", -4.91, -12.29, 3.68], ["Mo", -2.46, -11.12, 0.0], ["Mo", -2.45, -13.52, -0.01], ["Mo", -3.68, -9.84, -2.45], ["Mo", -1.22, -9.83, -2.44], ["Mo", -4.91, -7.37, -3.69], ["Mo", -4.9, -7.36, -1.23], ["Mo", -2.46, -6.14, -4.91], ["Mo", -2.46, -8.6, -4.91], ["Mo", -3.68, -9.85, 2.44], ["Mo", -1.22, -9.84, 2.44], ["Mo", -4.9, -7.36, 1.23], ["Mo", -4.91, -7.37, 3.69], ["Mo", -2.46, -6.08, -0.01], ["Mo", -3.67, -9.83, 7.36], ["Mo", -1.23, -9.83, 7.36], ["Mo", -4.91, -7.37, 6.14], ["Mo", -4.9, -17.2, -1.23], ["Mo", -2.44, -6.14, 4.9], ["Mo", -2.45, -8.6, 4.9], ["Mo", -3.69, -4.92, -2.46], ["Mo", -1.23, -4.92, -2.46], ["Mo", -4.9, -12.28, 6.13], ["Mo", -4.91, -2.46, -1.23], ["Mo", -2.45, -11.05, 4.9], ["Mo", -2.45, -13.51, 4.9], ["Mo", -3.69, -4.92, 2.46], ["Mo", -1.29, -4.91, 2.46], ["Mo", -4.91, -2.45, 1.23], ["Mo", -4.91, -12.29, -6.14], ["Mo", -2.45, -1.22, -0.01], ["Mo", -2.46, -3.67, 0.0], ["Mo", -3.68, -14.75, -2.45], ["Mo", -1.24, -14.74, -2.47], ["Mo", -4.91, -12.29, -3.68], ["Mo", -4.91, -12.28, -1.23], ["Mo", -2.45, -11.05, -4.91], ["Mo", -2.45, -13.51, -4.91], ["Mo", -3.68, -9.82, -7.37], ["Mo", -1.22, -9.82, -7.37], ["Mo", -4.9, -17.21, 1.23], ["Mo", -4.91, -7.38, -6.14], ["Mo", -2.45, -15.98, -0.02], ["Mo", -2.44, -18.43, -0.01], ["Mo", -13.49, -14.75, 2.46], ["Mo", -11.04, -14.75, 2.46], ["Mo", -14.72, -12.28, 1.22], ["Mo", 0.0, -12.29, 3.68], ["Mo", -12.27, -11.04, -0.01], ["Mo", -12.27, -13.51, -0.02], ["Mo", -13.49, -9.83, -2.45], ["Mo", -11.04, -9.83, -2.46], ["Mo", -14.72, -7.36, -3.69], ["Mo", -0.01, -7.36, -1.23], ["Mo", -12.27, -6.12, -4.92], ["Mo", -12.26, -8.59, -4.93], ["Mo", -13.49, -9.83, 2.45], ["Mo", -11.04, -9.82, 2.46], ["Mo", -0.02, -7.36, 1.22], ["Mo", -0.01, -7.35, 3.67], ["Mo", -12.26, -6.16, 0.0], ["Mo", -12.27, -8.61, 0.0], ["Mo", -13.49, -9.84, 7.36], ["Mo", -11.03, -9.83, 7.37], ["Mo", 0.0, -7.36, 6.13], ["Mo", -14.7, -17.17, -1.31], ["Mo", -12.25, -6.21, 4.87], ["Mo", -12.26, -8.61, 4.9], ["Mo", -13.5, -4.91, -2.45], ["Mo", -11.05, -4.91, -2.45], ["Mo", -14.72, -12.28, 6.13], ["Mo", -0.01, -2.45, -1.24], ["Mo", -12.27, -11.06, 4.91], ["Mo", -12.27, -13.51, 4.91], ["Mo", -10.98, -4.93, 2.48], ["Mo", -0.01, -2.46, 1.22], ["Mo", -0.03, -12.25, -6.15], ["Mo", -12.29, -1.28, 0.04], ["Mo", -12.27, -3.69, 0.01], ["Mo", -13.5, -14.74, -2.49], ["Mo", -11.03, -14.76, -2.47], ["Mo", -14.71, -12.27, -3.69], ["Mo", -14.71, -12.28, -1.23], ["Mo", -12.28, -10.99, -4.92], ["Mo", -13.56, -9.86, -7.39], ["Mo", -14.71, -7.36, -6.09], ["Mo", -12.3, -15.9, -0.03]]}, "run_times": ["relaxations with the learned potential PET-MAD, and not DFT, 4 runs (192 atoms): 27 to 40 s each on 4 vCPUs (AMD EPYC, Intel Xeon).", "PBEsol relaxation, in VASP, 4 runs (192 atoms): 812 to 1,771 s each on 32 vCPUs (AMD EPYC).", "r²SCAN single point with optical matrix elements, in VASP, 6 runs (192 atoms): 1,149 to 3,015 s each on 32 vCPUs (AMD EPYC, Intel Xeon).", "PBEsol single point with optical matrix elements, in VASP, 6 runs (192 atoms): 1,198 to 2,720 s each on 32 vCPUs (AMD EPYC).", "LDA single point with optical matrix elements, in VASP, 6 runs (192 atoms): 914 to 1,689 s each on 32 vCPUs (AMD EPYC, Intel Xeon)."]}